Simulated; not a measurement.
{"formula": "MgTlBi", "space_group": "Pnma", "property": "orbital make-up of the electronic states", "method": {"name": "r²SCAN+rVV10, with Löwdin's projections of the states", "program": "our DFT code", "known_error": "In our tests on 61 crystals, our DFT code and VASP agreed within 0.05 eV on a centre and 1 point on a share nine times in ten, but another choice of orbitals often changes a share by 10 to 60% of itself, and typically moves a centre by 0.1 eV, or by 0.3 for an early metal's d and 0.7 for a metal's p."}, "notes": ["Our DFT code projects the states on free atoms' orbitals, made orthogonal by Löwdin's method, and our own script averages over energy, so counts and shares are approximate.", "A shell's centre is the mean energy of the middle 80% of its filled states, over all its element's atoms, and its marks are the means around their 10% and 90% points. Its count includes its share of the bonds, so a formally empty shell has one too.", "Energies are from the valence-band top, and states are counted down to −17 eV. A shell may have gaps between its marks, so its centre is a mean and needn't be a level. Weight in a distant band can pull a mark far out, and the centre too.", "The shares of the highest filled and the lowest empty state are means over any states that are degenerate with them. Those within 0.3 eV can differ, since a flatter band nearby can outweigh that state.", "The rest of the states lies in shells that aren't named, such as most elements' outer s, or in no orbital, as between the atoms. Most metals' empty p shells aren't projected on, so their neighbours' counts and shares take in part of that weight.", "These states are calculated without spin–orbit coupling, which would split Bi 6p and Tl 6p, and could mix or swap the make-up of the band edges.", "The remaining notes are on the crystal's structure and ground state.", "Without spin–orbit coupling, the gap in r²SCAN+rVV10 of a compound of Pb, Bi or Po can be far wider than the real one, as it is in PbTe and Bi₂Te₃.", "With spin–orbit coupling a gap in r²SCAN+rVV10 is usually too narrow, so it needn't be nearer the real one than the gap without."], "structure": {"cell": {"a": 8.95, "b": 4.888, "c": 8.114}, "sites": [["Mg", "4c", 0.1339, 0.25, 0.071], ["Tl", "4c", 0.0144, 0.25, 0.6541], ["Bi", "4c", 0.3035, 0.25, 0.379]], "relaxed_in": "r²SCAN+rVV10", "starting_structure": "a calculated one from the Open Quantum Materials Database"}, "values": {"filled_shells": {"Tl 6s": {"electrons_per_atom": 1.8, "centre_eV": -5.52, "lower_mark_eV": -7.1, "upper_mark_eV": -1.4}, "Tl 6p": {"electrons_per_atom": 1.4, "centre_eV": null, "lower_mark_eV": null, "upper_mark_eV": -0.9}, "Bi 6s": {"electrons_per_atom": 1.8, "centre_eV": -10.58, "lower_mark_eV": -11.4, "upper_mark_eV": -7.6}, "Bi 6p": {"electrons_per_atom": 4.2, "centre_eV": -1.93, "lower_mark_eV": -4.8, "upper_mark_eV": -0.6}}, "shares_within_0.3_eV_of_the_valence_band_top_percent": {"Bi 6p": 66, "Tl 6s": 15, "Tl 6p": 10, "Bi 6s": 1, "the rest": 7}, "shares_within_0.3_eV_of_the_conduction_band_bottom_percent": {"Tl 6p": 62, "Bi 6s": 10, "Bi 6p": 10, "Tl 6s": 2, "the rest": 15}, "shares_of_the_highest_filled_state_percent": {"Bi 6p": 73, "Tl 6s": 15, "Tl 6p": 7, "the rest": 5}, "shares_of_the_lowest_empty_state_percent": {"Tl 6p": 66, "Bi 6s": 12, "Bi 6p": 5, "Tl 6s": 1, "the rest": 16}}, "ground_state": {"method": "r²SCAN+rVV10", "program": "our DFT code", "energy_above_hull_meV_per_atom": 0, "magnetic_order": "none"}, "notes_on_the_results": {"notes": ["Part of Tl 6p lies far down, among the s bands, which pull its lower mark down to −10.1 eV, and can pull its centre too, which comes out at −3.33 eV, so neither is given as a value.", "The remaining notes are on the crystal's structure and ground state.", "Spin–orbit coupling takes the ground state's density of states at the Fermi level from 0.00 to 0.04 per eV per atom."]}, "run_times": {"this_property": ["Our DFT code, r²SCAN+rVV10 single point with density of states (12 atoms, 96 k-points, 588-point k-mesh for the density of states): 48 s on 16 vCPUs (Intel Xeon)."]}}